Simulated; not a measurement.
{"formula": "TaCoRhGa", "space_group": "F-43m", "property": "magnetic ordering temperature, exchange couplings and magnons", "method": {"name": "r²SCAN linear response, with a classical Monte Carlo", "program": "The DFT code and UppASD 6.0.2"}, "notes": ["These values belong to the calculated collinear order, which may well not be the real one, and another order would have others.", "The spins are turned slightly, with all the electrons free to relax, and the energy is mapped on E = −Σ J e·e over pairs of unit vectors, so a positive J favours parallel spins.", "The Curie–Weiss temperature is much rougher than an ordering temperature, and can have the wrong sign where couplings compete.", "A coupling's neighbours are the number of such pairs that an atom of its first site has, on average.", "The values leave out spin–orbit coupling.", "The remaining notes are on the crystal's structure and ground state.", "r²SCAN puts the magnetic metals Cr, Fe and Co too low in energy beside many of their compounds, so one that has been made can seem unstable, most of all where that element is among its competing phases.", "r²SCAN can give a metal moments that are too large, or that the real one lacks, and can choose the wrong order."], "caution": "Some of these results are doubtful; see the notes after them.", "structure": {"cell": {"a": 6.089}, "sites": [["Ta", "4a", 0, 0, 0], ["Co", "4c", 0.25, 0.25, 0.25], ["Rh", "4d", 0.75, 0.75, 0.75], ["Ga", "4b", 0.5, 0.5, 0.5]], "relaxed_in": "r²SCAN", "starting_structure": "a calculated one from the Alexandria database"}, "values": {"curie_temperature_K": 163, "mean_field_temperature_K": 179, "curie_weiss_temperature_K": 179, "model_keeps_the_order": true, "magnon_bandwidth_meV": 58, "spin_wave_stiffness_meV_Å2": 273, "exchange_stiffness_pJ_per_m": 3.9, "mean_spins_with_what_they_induce_μB": {"Co": 2.0}, "chief_couplings": [{"pair": "Co–Co", "distance_Å": 4.31, "neighbours": 12, "J_meV": 2.29}, {"pair": "Co–Co", "distance_Å": 6.09, "neighbours": 6, "J_meV": 0.29}, {"pair": "Co–Co", "distance_Å": 7.46, "neighbours": 24, "J_meV": 0.57}, {"pair": "Co–Co", "distance_Å": 8.61, "neighbours": 12, "J_meV": 0.11}, {"pair": "Co–Co", "distance_Å": 9.63, "neighbours": 24, "J_meV": 0.06}]}, "ground_state": {"method": "r²SCAN", "program": "dft", "energy_above_hull_meV_per_atom": 38, "magnetic_order": "ferromagnetic"}, "notes_on_the_results": {"notes": ["In this calculation it is a metal. The moment on Rh (0.32 μB) counts as induced, and not as a spin. Induced moments are by Hirshfeld's partitioning.", "All of one atom's couplings add up to: Co +46.4 meV. The model fades them out between 12 and 24 Å, and each sum is of the faded ones, though the chief couplings are given whole.", "In the model this order is stable against every small turn, so no spiral, canting or other order lies lower.", "The magnons are from linear spin-wave theory without anisotropy. The higher magnons would be broadened by the electrons' spin flips.", "The response is on a k-mesh of 1,728 points, with a smearing of 0.1 eV.", "A metal's distant couplings converge slowly. In our test on 142 metals of up to 16 atoms, by the force theorem, a k-mesh 1.5 times as fine, with the couplings faded out by 36 Å, changed the mean-field temperature by a median 1%. It changed those stiffnesses and magnon speeds that we would give as values by a median 3%, and one in ten by over 14%, and it reversed the order's stability against small turns in 9 of the metals.", "The remaining notes are on the crystal's structure and ground state.", "The crystal's relaxation moved far from the starting structure.", "The crystal's relaxation began in space group I-4m2 with 4 atoms in the primitive cell, and ended within 0.03 Å of the higher symmetry of space group F-43m.", "The gap depends on the magnetic order: on the k-points of the final runs in r²SCAN, an order with opposed spins at +16.5 meV per Co has a gap of about 0.3 eV, where the given order has none."]}, "run_times": {"this_property": ["r²SCAN single point (4 atoms, 7×7×7 k-mesh, spin-polarised, light settings): 8 s on 4 vCPUs (AMD EPYC).", "r²SCAN single point with exchange couplings (4 atoms, 12×12×12 k-mesh, spin-polarised): 7.4 min on 8 vCPUs (Intel Xeon).", "UppASD, classical Heisenberg Monte Carlo temperature scan with the model's ground state and spin waves (1 spin and 527 couplings per cell, supercells of some thousands of spins): 4.9 min on 2 vCPUs (AMD EPYC).", "Together these used 70 vCPU-minutes."]}}